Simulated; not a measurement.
{"formula": "TmCd", "space_group": "Pm-3m", "property": "the elastic constants, and the bulk, shear and Young's moduli", "method": {"name": "small strains, starting from the crystal as relaxed in revPBE", "program": "our DFT code", "run_in": "revPBE", "as_run": ["Our DFT code strained the relaxed crystal, in revPBE."], "in_general": "The cell is strained slightly along each independent direction, its atoms are relaxed, and the elastic constants are read from the stresses, in the ground state's own method and magnetic order. The moduli are Hill's means for a dense polycrystal at 0 K. They say how a perfect crystal gives at first, and nothing of when it yields or breaks. Our DFT code, VASP or ABINIT gives the forces and stresses, and our own scripts fit the constants to them. Outside our DFT code they also relax the atoms, and they correct VASP's stress for its cutoff.", "caveats": ["Our PAW files hold the 4f electrons of Tm in the core, as those of a trivalent ion, so its 4f moments and levels are left out unless a method treats that shell by name."]}, "notes": ["Our DFT code strained the relaxed crystal, in revPBE."], "caution": "Some of these results are doubtful; see the notes after them.", "values": {"bulk_modulus_in_GPa": 56, "shear_modulus_in_GPa": 27, "Young's_modulus_in_GPa": 70}, "structure": {"cell": {"a": 3.731}, "sites": [["Tm", "1a", 0, 0, 0], ["Cd", "1b", 0.5, 0.5, 0.5]], "relaxed_in": "revPBE", "starting_structure": "a measured one from the Crystallography Open Database"}, "notes_on_the_results": {"notes": ["Elastic constants in GPa (atoms relaxed under strains of about 2%): C₁₁ = 74.4, C₁₂ = 47.2, C₄₄ = 43.3.", "A polycrystal, by Hill's mean: bulk modulus 56.2 GPa, shear modulus 27.3 GPa, Young's modulus 70.4 GPa, Poisson's ratio 0.29. The crystal is so anisotropic that the mean is only a rough guide, since Reuss's and Voigt's bounds put the shear modulus between 23.1 and 31.4 GPa."]}, "run_times": {"this_calculation": ["Our DFT code, revPBE relaxation in a fixed cell for the elastic constants, 2 runs (2 atoms, 22×22×22 k-mesh, 1 step): 5 to 7 s each on 16 vCPUs."]}}